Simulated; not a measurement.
{"formula": "Fe5Zn", "space_group": "Cmmm", "property": "relaxed structure and formation energy", "method": {"name": "r²SCAN", "program": "dft", "known_error": "On magnetic metals in our tests, it missed measured formation enthalpies by 0.08 eV per atom and volumes by 2% on average. Its competing phases and elements may have used any of our builds. Put on one zero, their energies agreed within 0.13 meV per atom in nine of ten, but about one magnetic run in fifty ended in another state."}, "notes": ["A learned potential took the relaxation's first steps, and DFT finished it. No distortion of lower symmetry was looked for, except any that an order of spins or orbitals brings, so the crystal may be unstable against one.", "The hull is built from a list of measured and predicted phases of these elements, in the same method. Most of those were relaxed by a learned potential and then loosely by DFT, which in a few left the potential's cell as it was.", "In our tests the cohesive energies of 22 transition metals missed by 0.4 eV per atom on average, and a compound carries its elements' errors in proportion.", "The states at the Fermi level are averaged over about 0.1 eV.", "A label such as Fe1 counts that element's sites, in the structure's order.", "The formation energy is relative to ferromagnetic bcc Fe and hcp Zn.", "r²SCAN puts the magnetic metals Cr, Fe and Co too low in energy beside many of their compounds, so one that has been made can seem unstable, most of all where that element is among its competing phases. In our tests, the formation energies of CoSb, Co₂P, Zr₂Co, HfCo₂, FeGe, FeSi and Cr₃Si lay about 0.1 to 0.2 eV per atom above measured ones, but those of Pt's alloys with Cr or Fe (CrPt₃, FePt, FePt₃ and Fe₃Pt) lay about as far below.", "r²SCAN can give a metal moments that are too large, or that the real one lacks, and can choose the wrong order."], "values": {"formation_energy_eV_per_atom": 0.015, "energy_above_hull_meV_per_atom": 22, "cohesive_energy_eV_per_atom": 4.12, "band_gap_eV": 0.0, "states_at_fermi_level_per_eV_per_atom": 0.47, "unenhanced_sommerfeld_coefficient_mJ_per_K2_per_mol_of_atoms": 1.11, "density_g_per_cm3": 7.95, "volume_Å3_per_atom": 11.99, "magnetic_order": "ferromagnetic", "kind_of_order_is_decided_in_this_method": true, "net_moment_μB_per_formula_unit": 13.07, "dimensions_of_bonding": 3, "is_polar": false, "nearest_neighbours_Å": {"Fe–Fe": 2.44, "Fe–Zn": 2.51}, "neighbours": {"Fe1": "8 Fe (4 at 2.48 and 4 at 2.85 Å) and 4 Zn at 2.51 Å", "Fe2": "10 Fe (2 at 2.48, 6 at 2.51 and 2 at 2.81 Å) and 2 Zn at 2.82 Å", "Fe3": "10 Fe at 2.44 to 2.85 Å and 2 Zn at 2.52 Å", "Zn": "12 Fe (4 at 2.51, 4 at 2.52 and 4 at 2.82 Å)"}, "shortest_distances_of_other_pairs_Å": {"Zn–Zn": 3.01}, "lowest_mixture_of_other_formulas": [{"formula": "Fe", "share_of_atoms": 0.759}, {"formula": "Fe4Zn9", "space_group": "I-43m", "share_of_atoms": 0.241, "formation_energy_eV_per_atom": -0.031, "structure_is_from": "the Materials Project"}], "energy_above_that_mixture_meV_per_atom": 22}, "structure": {"cell": {"a": 3.01, "b": 11.913, "c": 4.014}, "sites": [["Fe", "2a", 0, 0, 0], ["Fe", "4i", 0, 0.3341, 0], ["Fe", "4j", 0, 0.1694, 0.5], ["Zn", "2c", 0.5, 0, 0.5]], "relaxed_in": "r²SCAN", "before_relaxation": {"source": "a calculated one from the Alexandria database", "space_group": "Cmmm", "cell": {"a": 2.918, "b": 12.054, "c": 4.078}, "sites": [["Fe", "2a", 0, 0, 0], ["Fe", "4i", 0, 0.3338, 0], ["Fe", "4j", 0, 0.1704, 0.5], ["Zn", "2c", 0.5, 0, 0.5]]}}, "notes_on_the_results": {"notes": ["Another structure of this formula, one from Alexandria in space group Cmmm too, lies 3 meV per atom below the crystal, which counts as a tie, and has nearly the same volume."]}, "run_times": {"relaxation_and_ground_state": ["The learned potential PET-OMat, first guess at the structure, which DFT may not use (6 atoms): 8 s on 4 vCPUs (Intel Xeon).", "r²SCAN single point, 21 runs: from 7 s (6 atoms, 120 k-points, spin-polarised) to 35 s (12 atoms, 270 k-points, spin-polarised, light settings) on 4 vCPUs (Intel Xeon), summing to 6.4 min.", "r²SCAN single point, 13 runs (12 atoms, spin-polarised): from 5 s (240 k-points, light settings) to 18 s (594 k-points) on 16 vCPUs, summing to 2.0 min.", "r²SCAN relaxation, 4 runs (spin-polarised): from 10 s (6 atoms, 560 k-points, 6 steps) to 32 s (12 atoms, 294 k-points, 8 steps) on 16 vCPUs (Intel Xeon), summing to 74 s.", "r²SCAN single point with band energies (6 atoms, 1,296 k-points, bands at 491 k-points, spin-polarised): 13 s on 16 vCPUs (Intel Xeon).", "Together these used 81 vCPU-minutes."]}}